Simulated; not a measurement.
{"formula": "La2IrGa3", "space_group": "Cm", "property": "relaxed structure and formation energy", "method": {"name": "r²SCAN", "program": "dft", "known_error": "On alloys and other crystals with few anions or none in our tests, it missed measured formation enthalpies by 0.05 eV per atom and volumes by 1.5% on average. Its competing phases and elements may have used any of our builds. Put on one zero, their energies agreed within 0.13 meV per atom in nine of ten, but about one magnetic run in fifty ended in another state."}, "notes": ["A learned potential took the relaxation's first steps, and DFT finished it. No distortion of lower symmetry was looked for, except any that an order of spins or orbitals brings, so the crystal may be unstable against one.", "The values with spin–orbit coupling rest on a further run, with no atom moved. All the others leave it out.", "The hull is built from a list of measured and predicted phases of these elements, in the same method. Most of those were relaxed by a learned potential and then loosely by DFT, which in a few left the potential's cell as it was.", "In our tests the cohesive energies of 22 transition metals missed by 0.4 eV per atom on average, and a compound carries its elements' errors in proportion.", "The states at the Fermi level are averaged over about 0.1 eV.", "A label such as La1 counts that element's sites, in the structure's order.", "The formation energy is relative to double hcp La, fcc Ir and α-Ga.", "Our list of phases has no other structure of this formula, so none was compared."], "structure": {"cell": {"a": 11.335, "b": 4.238, "c": 7.364, "beta": 130.23}, "sites": [["La", "2a", 0, 0, 0], ["La", "2a", 0.1171, 0, 0.6005], ["Ir", "2a", 0.4077, 0, 0.62], ["Ga", "2a", 0.3625, 0, 0.2135], ["Ga", "2a", 0.7012, 0, -0.0107], ["Ga", "2a", 0.7585, 0, 0.4107]], "relaxed_in": "r²SCAN", "before_relaxation": {"source": "a calculated one from the Alexandria database", "space_group": "Cm", "cell": {"a": 10.793, "b": 4.446, "c": 7.403, "beta": 130.92}, "sites": [["La", "2a", 0, 0, 0], ["La", "2a", 0.1088, 0, 0.6112], ["Ir", "2a", 0.3947, 0, 0.6097], ["Ga", "2a", 0.3769, 0, 0.218], ["Ga", "2a", 0.7039, 0, 0.0055], ["Ga", "2a", 0.7343, 0, 0.4109]]}}, "values": {"formation_energy_eV_per_atom": -0.767, "energy_above_hull_meV_per_atom": 69, "cohesive_energy_eV_per_atom": 4.68, "band_gap_eV": 0.0, "states_at_fermi_level_per_eV_per_atom": 0.59, "unenhanced_sommerfeld_coefficient_mJ_per_K2_per_mol_of_atoms": 1.39, "density_g_per_cm3": 8.35, "volume_Å3_per_atom": 22.51, "magnetic_order": "none", "formation_energy_with_spin_orbit_eV_per_atom": -0.766, "band_gap_with_spin_orbit_eV": 0.0, "states_at_fermi_level_with_spin_orbit_per_eV_per_atom": 0.59, "dimensions_of_bonding": 3, "is_polar": true, "nearest_neighbours_Å": {"Ir–Ga": 2.52, "Ga–Ga": 2.58, "La–Ir": 3.1, "La–Ga": 3.15}, "neighbours": {"La1": "2 Ir at 3.10 Å, 9 Ga at 3.15 to 3.54 Å and 4 La (1 at 3.71, 1 at 3.93 and 2 at 3.94 Å) [1 more Ir at 3.87 Å]", "La2": "8 Ga at 3.17 to 3.45 Å, 3 Ir (1 at 3.20 and 2 at 3.25 Å) and 4 La (1 at 3.71, 1 at 3.93 and 2 at 3.94 Å) [1 more Ga at 3.88 Å]", "Ir": "4 Ga (2 at 2.52, 1 at 2.60 and 1 at 2.69 Å) and 5 La (2 at 3.10, 1 at 3.20 and 2 at 3.25 Å)", "Ga1": "2 Ga at 2.58 Å, 1 Ir at 2.69 Å and 6 La at 3.21 to 3.54 Å [2 more Ga at 3.19 Å]", "Ga2": "3 Ga (2 at 2.58 and 1 at 2.73 Å), 1 Ir at 2.60 Å and 5 La (2 at 3.15, 2 at 3.17 and 1 at 3.34 Å)", "Ga3": "2 Ir at 2.52 Å, 1 Ga at 2.73 Å and 6 La at 3.28 to 3.45 Å [2 more Ga at 3.19 Å]"}, "lowest_mixture_of_other_formulas": [{"formula": "LaGa2", "space_group": "P6/mmm", "share_of_atoms": 0.5, "formation_energy_eV_per_atom": -0.819, "structure_is_from": "the Materials Project"}, {"formula": "LaIrGa", "space_group": "Pnma", "share_of_atoms": 0.5, "formation_energy_eV_per_atom": -0.853, "structure_is_by_analogy": true}], "energy_above_that_mixture_meV_per_atom": 69}, "notes_on_the_results": {"notes": ["No lower state came from starting with parallel or opposed spins."]}, "run_times": {"relaxation_and_ground_state": ["The learned potential PET-MAD, first guess at the structure, which DFT may not use (6 atoms): 19 s on 4 vCPUs (Intel Xeon).", "r²SCAN single point, 10 runs (6 atoms): from 11 s (240 k-points, light settings) to 31 s (672 k-points) on 4 vCPUs (AMD EPYC), summing to 3.2 min.", "r²SCAN single point, 4 runs (12 atoms, spin-polarised, light settings): from 12 s (120 k-points) to 18 s (144 k-points) on 16 vCPUs (AMD EPYC), summing to 63 s.", "r²SCAN relaxation, 2 runs (6 atoms): 14 s (288 k-points, 5 steps) and 23 s (300 k-points, 10 steps) on 16 vCPUs (AMD EPYC).", "r²SCAN single point with band energies (6 atoms, 360 k-points, bands at 429 k-points): 13 s on 16 vCPUs (AMD EPYC).", "r²SCAN single point with density of states (6 atoms, 144 k-points, 1,152-point k-mesh for the density of states): 12 s on 16 vCPUs (AMD EPYC).", "r²SCAN+SOC single point with density of states (6 atoms, 144 k-points, 1,152-point k-mesh for the density of states): 34 s on 16 vCPUs (AMD EPYC).", "Together these used 56 vCPU-minutes."]}}